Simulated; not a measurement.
{"formula": "ZnTa2O6", "space_group": "P4_2/mnm", "property": "cell", "units": {"volume": "Å³ per atom", "a": "Å", "c": "Å"}, "notes": ["A calculated cell leaves out zero-point and thermal expansion, unless its method names them.", "The starting structure is a calculated one from the Materials Cloud three-dimensional crystals database, as copied in the data set Massive Atomic Diversity, with 18 atoms in the primitive cell.", "This is the trirutile form. The usual form is orthorhombic, so a measurement may be of that.", "A method without structure_from relaxed the crystal itself. Its time sums all of its runs on this crystal, with any search of magnetic orders. A method with structure_from starts from that ground state, whose runs its time leaves out, and so does one with relaxed_again_from, which then relaxes the crystal by its own method. Runs on elements and free atoms, which many crystals share, are mostly left out too. Machines differ, so like runs' times can differ severalfold. K-points are counted before symmetry."], "calculated": {"the local density approximation": [{"method": "LDA", "program": "dft", "values": {"volume": 11.12, "a": 4.695, "c": 9.083}, "vCPU_hours": 0.069, "longest_run": "LDA single point with band energies (18 atoms, 75 k-points, bands at 58 k-points): 16 s on 4 vCPUs (Intel Xeon)"}], "GGAs": [{"method": "BLYP", "program": "dft", "values": {"volume": 12.14, "a": 4.838, "c": 9.336}, "vCPU_hours": 0.07, "longest_run": "BLYP single point with band energies (18 atoms, 75 k-points, bands at 45 k-points): 17 s on 4 vCPUs (Intel Xeon)"}, {"method": "PBE", "program": "dft", "values": {"volume": 11.81, "a": 4.796, "c": 9.246}, "vCPU_hours": 0.07, "longest_run": "PBE single point with band energies (18 atoms, 75 k-points, bands at 58 k-points): 16 s on 4 vCPUs (Intel Xeon)"}, {"method": "PBEsol", "program": "dft", "values": {"volume": 11.43, "a": 4.742, "c": 9.152}, "vCPU_hours": 0.069, "longest_run": "PBEsol single point with band energies (18 atoms, 75 k-points, bands at 58 k-points): 17 s on 4 vCPUs (Intel Xeon)"}, {"method": "revPBE", "program": "dft", "values": {"volume": 12.03, "a": 4.829, "c": 9.284}, "vCPU_hours": 0.067, "longest_run": "revPBE single point with band energies (18 atoms, 75 k-points, bands at 45 k-points): 15 s on 4 vCPUs (Intel Xeon)"}, {"method": "RPBE", "program": "dft", "values": {"volume": 12.1, "a": 4.84, "c": 9.3}, "vCPU_hours": 0.07, "longest_run": "RPBE relaxation (18 atoms, 75 k-points, 7 steps): 15 s on 4 vCPUs (Intel Xeon)"}], "GGAs with dispersion forces": [{"method": "PBE+D3", "program": "dft", "values": {"volume": 11.62, "a": 4.765, "c": 9.214}, "vCPU_hours": 0.063, "longest_run": "PBE+D3 single point with band energies (18 atoms, 75 k-points, bands at 58 k-points): 16 s on 4 vCPUs (Intel Xeon)"}, {"method": "revPBE+D3", "program": "dft", "values": {"volume": 11.64, "a": 4.766, "c": 9.222}, "vCPU_hours": 0.07, "longest_run": "revPBE+D3 single point with band energies (18 atoms, 75 k-points, bands at 58 k-points): 17 s on 4 vCPUs (Intel Xeon)"}], "meta-GGAs": [{"method": "r²SCAN", "program": "dft", "values": {"volume": 11.47, "a": 4.739, "c": 9.188}, "vCPU_hours": 0.11, "longest_run": "r²SCAN relaxation (18 atoms, 75 k-points, 5 steps): 15 s on 4 vCPUs (Intel Xeon)"}, {"method": "r²SCAN+D3", "program": "dft", "values": {"volume": 11.38, "a": 4.726, "c": 9.174}, "vCPU_hours": 0.081, "longest_run": "r²SCAN+D3 single point (18 atoms, 192 k-points): 15 s on 4 vCPUs (Intel Xeon)"}, {"method": "r²SCAN+D4", "program": "dft", "values": {"volume": 11.4, "a": 4.729, "c": 9.179}, "vCPU_hours": 0.076, "longest_run": "r²SCAN+D4 single point (18 atoms, 192 k-points): 15 s on 4 vCPUs (Intel Xeon)"}, {"method": "r²SCAN+rVV10", "program": "dft", "values": {"volume": 11.38, "a": 4.724, "c": 9.177}, "vCPU_hours": 0.089, "longest_run": "r²SCAN+rVV10 single point (18 atoms, 192 k-points): 18 s on 4 vCPUs (Intel Xeon)"}], "hybrid functionals": [{"method": "B3LYP", "program": "dft", "values": {"volume": 11.78, "a": 4.783, "c": 9.266}, "vCPU_hours": 0.31, "longest_run": "B3LYP relaxation (18 atoms, 18 k-points, 6 steps): 29 s on 16 vCPUs (AMD EPYC)"}, {"method": "HSE06", "program": "dft", "values": {"volume": 11.49, "a": 4.744, "c": 9.191}, "vCPU_hours": 0.36, "longest_run": "HSE06 relaxation (18 atoms, 18 k-points, 5 steps): 35 s on 16 vCPUs (Intel Xeon)"}, {"method": "HSE06+D3", "program": "dft", "values": {"volume": 11.28, "a": 4.712, "c": 9.15}, "vCPU_hours": 0.31, "longest_run": "HSE06+D3 relaxation (18 atoms, 18 k-points, 6 steps): 28 s on 16 vCPUs (Intel Xeon)"}, {"method": "HSEsol", "program": "dft", "values": {"volume": 11.24, "a": 4.708, "c": 9.13}, "vCPU_hours": 0.74, "longest_run": "HSEsol relaxation (18 atoms, 18 k-points, 6 steps): 1.7 min on 16 vCPUs (Intel Xeon)"}, {"method": "PBE0", "program": "dft", "values": {"volume": 11.48, "a": 4.742, "c": 9.192}, "vCPU_hours": 0.26, "longest_run": "PBE0 relaxation (18 atoms, 18 k-points, 5 steps): 21 s on 16 vCPUs (AMD EPYC)"}, {"method": "r²SCAN0", "program": "dft", "values": {"volume": 11.3, "a": 4.712, "c": 9.161}, "vCPU_hours": 0.25, "longest_run": "r²SCAN0 relaxation (18 atoms, 18 k-points, 6 steps): 20 s on 16 vCPUs (AMD EPYC)"}, {"method": "r²SCANh", "program": "dft", "values": {"volume": 11.4, "a": 4.728, "c": 9.176}, "vCPU_hours": 0.23, "longest_run": "r²SCANh relaxation (18 atoms, 18 k-points, 5 steps): 17 s on 16 vCPUs (AMD EPYC)"}]}}